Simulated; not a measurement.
{"formula": "Cs3Ag2PdCl9", "space_group": "P-3m1", "property": "plasma frequency and Fermi velocity", "method": {"name": "r²SCAN+rVV10", "program": "The DFT code and BoltzTraP2 26.3.1", "known_error": "In our tests on 28 metals, its plasma frequencies missed the measured ones by 13% in the median and were mostly too high, most of all in the magnets Fe and FeSn, at 1.7 and 2.6 times the measured."}, "notes": ["BoltzTraP2 interpolated the bands from 394 irreducible k-points. The sums over the Fermi surface are at 300 K, without spin–orbit coupling. The plasma frequency is Drude's, unscreened. All electrons are taken to have one mean free path λ, which isn't calculated. Correlations that make electrons heavier are left out.", "The remaining notes are on the crystal's structure and ground state.", "r²SCAN+rVV10 puts Cu's and Ag's filled d levels too high, so such a compound's gap is typically 1 to 2 eV too narrow, and can close."], "caution": "Some of these results are doubtful; see the notes after them.", "values": {"plasma_frequency_eV": 1.33, "rms_fermi_velocity_1e5_m_per_s": 3.07, "resistivity_times_mean_free_path_1e-16_ohm_m2": 88.8, "lowest_plasma_frequency_eV": 1.33, "highest_plasma_frequency_eV": 1.35, "resistivity_times_mean_free_path_along_best_axis_1e-16_ohm_m2": 85.4, "resistivity_times_mean_free_path_along_worst_axis_1e-16_ohm_m2": 90.7}, "structure": {"cell": {"a": 7.19, "c": 8.762}, "sites": [["Cs", "1a", 0, 0, 0], ["Cs", "2d", "1/3", "2/3", 0.3253], ["Ag", "2d", "1/3", "2/3", 0.8276], ["Pd", "1b", 0, 0, 0.5], ["Cl", "3e", 0.5, 0, 0], ["Cl", "6i", 0.1592, 0.8408, 0.6574]], "relaxed_in": "r²SCAN+rVV10", "starting_structure": "a calculated one from the Alexandria database"}, "ground_state": {"method": "r²SCAN+rVV10", "program": "dft", "energy_above_hull_meV_per_atom": 4, "magnetic_order": "none"}, "notes_on_the_results": {"notes": ["The plasma frequency is 1.33 eV in the ab plane and 1.35 along c, with a root mean square of 1.33. On their own k-mesh, these sums have 0.19 states per eV and atom at the Fermi level.", "The resistivity times λ is 90.7 × 10⁻¹⁶ Ω m² in the ab plane and 85.4 along c, with a harmonic mean of 88.8.", "In this method it has few carriers, whose number rests on a slight overlap of the bands, so these figures are only rough."]}, "run_times": {"this_property": ["r²SCAN+rVV10 single point with band energies, 7 runs (15 atoms, 144 k-points): from 10 s (bands at 181 k-points) to 50 s (bands at 320 k-points) on 16 vCPUs, summing to 3.0 min.", "BoltzTraP2, band interpolation and Boltzmann transport, 4 runs (15 atoms, 4 bands): from 2 s (181 irreducible k-points) to 3 s (394 irreducible k-points) on 4 vCPUs (AMD EPYC), summing to 11 s.", "Together these used 48 vCPU-minutes."]}}